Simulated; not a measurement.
{"material": "GaSe-type Ga₂SSe (S–Ga–Ga–Se from the bottom) on GaS, parallel", "series": ["One layer on GaS, parallel, on a common lattice: the upper layer changes", "GaSe-type Ga₂SSe (S–Ga–Ga–Se from the bottom) on one layer, parallel, on a common lattice: the lower layer changes"], "method": "Plane-wave PAW DFT in VASP, with static nuclei and a dipole correction, for a free-standing stack. It's relaxed in r²SCAN+rVV10 at 480 eV and 12×12 k-points, and again in each of rev-vdW-DF2, optB86b-vdW and LDA, on that method's own lattice. The layers are strained to one lattice, at which their tensions cancel, so there is no moiré. HSE06-D3(BJ) gives single points on the r²SCAN+rVV10 structures, at 350 eV and 9×9 k-points. Levels are generalised Kohn–Sham ones, on the mesh and the lines of symmetry, or for HSE06 on its mesh and at the main method's edges and valleys. Spin–orbit coupling is left out unless it's named, and starts with spin were tried in r²SCAN+rVV10. Each layer's type of structure is assumed, and it may never have been made in that form. The whole upper layer is shifted along the cell's long diagonal, and at each shift only its mean place in the plane is held. Each stacking keeps its symmetry, which in the hollows is threefold. Barriers and stresses are read from a Fourier series through those energies and slopes. Real bilayers switch by moving their walls, so the barrier gives no coercive field. The FFT grids are set by hand, so that compared runs share them, and VASP warns wherever one is under its accurate size.", "definitions": "In the eclipsed stacking the facing anions lie over each other, and the hollow ones are a third and two thirds of the cell's long diagonal from it. A stacking's letters are its planes' sites from the bottom, with capitals for the anions and a space between layers. Two layers are parallel if the sites run the same way from the first plane of each to its second. The binding energy is against the layers alone on the same lattice, per area of one interface, and a spacing is between the facing planes of atoms. The potential's step is the electrostatic potential in the vacuum above less that below, and so is positive where the dipole points up. An electron's vacuum level is that much higher below than above. The polarisation is the dipole per area, which is ε₀ times the step. The moved electrons are those that cross the middle of a gap as the layers are put together.", "known_errors": ["Against measurements, r²SCAN+rVV10's mean absolute error, as a share of their mean, is 16% for the steps of BN's and four dichalcogenides' parallel stacks of 2 to 6 layers (chiefly Wang et al., arXiv:2108.07659, and Cao et al., arXiv:2407.20303; 14 values, mostly too low; 18% in changes between like cases, with 13 of 16 the right way; mark met); 2.8% for a BN bilayer's steps up to 1.7 GPa (arXiv:2609.30491; 5 values, mostly too high; 13% in changes between like cases, with 10 of 10 the right way; mark met); 6% for the splittings at K between the layers of WSe₂ (2 values; 36% in changes between like cases, with 1 of 1 the right way; mark met); 7% for bilayers' shear modes (10 values, mostly too low; 29% in changes between like cases, with 4 of 4 the right way; mark met); 6% for their breathing modes (7 values, mostly too low; 48% in changes between like cases, with 5 of 5 the right way; mark met); 51% for a shear wall's width in WS₂ (Weston et al., arXiv:1911.12664, who don't define it; 1 value, too high; mark missed); 0.3% for hexagonal layers' lattice constants, against their bulk crystals' (11 values, mostly too high; 2.2% in changes between like cases, with 53 of 53 the right way; mark met); 1.6% for the distances between layers' middles, against their bulk crystals' (13 values, mostly too high; 3.4% in changes between like cases, with 67 of 67 the right way; mark met). The marks are our own, and were set beforehand.", "Barriers and binding energies weren't checked against measurements. In an early sample of these bilayers, the bridge's energy differs from the RPA's by 6% (40 cases, and 30% at worst) in r²SCAN+rVV10, and by 77% (40 cases, mostly above, and 124% at worst) in HSE06-D3(BJ). Neither the RPA nor HSE06-D3(BJ) has its own spacings, on which that energy depends steeply.", "The LDA has no long-range dispersion. Its binding energies in an early sample of bilayers differ from r²SCAN+rVV10's by 34% (144 cases, mostly below, and 50% at worst).", "In an early sample, Quantum ESPRESSO differs from VASP by 7% (47 cases, mostly below, and at worst −9.9 against +1.9 mV) in the step, and 11% (56 cases, mostly below, and 18% at worst) in the bridge's energy. Each such percentage is the sum of the differences' sizes over the sum of the values'. A later case can differ by more than the sample's worst.", "A Janus layer's own step differs between the codes through Quantum ESPRESSO's potentials, which were made for PBE. In one MoSSe layer its step is 11% under VASP's with PseudoDojo's and 5% over with SG15's, while harder potentials move VASP's by under 2%.", "Band edges and gaps weren't checked against measurements. These methods' gaps, HSE06's included, are usually under a free layer's quasiparticle gap."], "layers_from_the_bottom": [{"layer": "GaS", "structure": "of GaSe's type", "r²SCAN+rVV10": {"own_lattice_constant_A": 3.576, "strain_percent": 1.18, "size_of_its_own_step_V": 0.0}}, {"layer": "GaSe-type Ga₂SSe (S–Ga–Ga–Se from the bottom)", "structure": "of GaSe's type", "r²SCAN+rVV10": {"own_lattice_constant_A": 3.664, "strain_percent": -1.25, "size_of_its_own_step_V": 0.214}}], "symmetry": "The two hollow stackings aren't related by symmetry, so they can differ in energy, and their dipoles needn't be opposite.", "lattice_constant_A": {"r²SCAN+rVV10": 3.618, "rev-vdW-DF2": 3.645, "optB86b-vdW": 3.636, "LDA": 3.574}, "binding_energy_in_the_lower_hollow_meV_per_A2": {"r²SCAN+rVV10": 15.18, "LDA": 8.6}, "stackings": {"first hollow": {"sites": "AbbA BccB", "spacing_A": {"r²SCAN+rVV10": 3.177, "rev-vdW-DF2": 3.11, "optB86b-vdW": 3.111, "LDA": 2.995}, "potential's_step_mV": {"r²SCAN+rVV10": 207.9, "rev-vdW-DF2": 236.5, "optB86b-vdW": 238.2, "LDA": 190.3, "HSE06-D3(BJ)": 208.8}, "upward_force_left_on_the_upper_layer_eV_per_A_per_cell": {"HSE06-D3(BJ)": -0.064}, "electrons_moved_up_1e12_per_cm2": {"r²SCAN+rVV10": [0.49]}, "shear_mode_of_rigid_layers_per_cm": {"r²SCAN+rVV10": 15.6, "rev-vdW-DF2": 15.7, "optB86b-vdW": 15.8, "LDA": 16.6}, "breathing_mode_of_rigid_layers_per_cm": {"r²SCAN+rVV10": 28.4, "rev-vdW-DF2": 28.7, "optB86b-vdW": 28.9, "LDA": 28.6}, "gap_eV": {"r²SCAN+rVV10": 2.277, "rev-vdW-DF2": 1.84, "rev-vdW-DF2 with spin–orbit coupling": 1.822, "optB86b-vdW": 1.929, "LDA": 1.841, "HSE06": 2.756}, "valence_and_conduction_edges_against_the_vacuum_above_eV": {"r²SCAN+rVV10": [-5.919, -3.642], "rev-vdW-DF2": [-5.844, -4.004], "rev-vdW-DF2 with spin–orbit coupling": [-5.823, -4.001], "optB86b-vdW": [-5.817, -3.888], "LDA": [-5.807, -3.965], "HSE06": [-6.22, -3.464]}, "their_places": {"r²SCAN+rVV10": ["0.14 of the way from Γ to K, with 52% and 48% on the layers from the bottom", "M, with 56% and 44% on the layers from the bottom"], "rev-vdW-DF2 with spin–orbit coupling": ["0.14 of the way from Γ to K, with 48% and 52% on the layers from the bottom", "Γ, with 70% and 30% on the layers from the bottom"], "HSE06": ["0.14 of the way from Γ to K, with 51% and 49% on the layers from the bottom", "M, with 58% and 42% on the layers from the bottom"]}}, "second hollow": {"sites": "AbbA CaaC", "energy_over_the_first_hollow_meV_per_cell": {"r²SCAN+rVV10": 0.19, "rev-vdW-DF2": 0.25, "optB86b-vdW": 0.24, "LDA": 0.34, "HSE06-D3(BJ)": 0.25}, "spacing_A": {"r²SCAN+rVV10": 3.178, "rev-vdW-DF2": 3.111, "optB86b-vdW": 3.112, "LDA": 2.996}, "potential's_step_mV": {"r²SCAN+rVV10": 222.7, "rev-vdW-DF2": 263.7, "optB86b-vdW": 263.8, "LDA": 231.2, "HSE06-D3(BJ)": 216.4}, "upward_force_left_on_the_upper_layer_eV_per_A_per_cell": {"HSE06-D3(BJ)": -0.064}, "electrons_moved_up_1e12_per_cm2": {"r²SCAN+rVV10": [-0.49]}, "shear_mode_of_rigid_layers_per_cm": {"r²SCAN+rVV10": 15.6, "rev-vdW-DF2": 15.6, "optB86b-vdW": 15.7, "LDA": 16.6}, "breathing_mode_of_rigid_layers_per_cm": {"r²SCAN+rVV10": 28.4, "rev-vdW-DF2": 28.6, "optB86b-vdW": 28.9, "LDA": 28.5}, "gap_eV": {"r²SCAN+rVV10": 2.328, "rev-vdW-DF2": 1.839, "rev-vdW-DF2 with spin–orbit coupling": 1.821, "optB86b-vdW": 1.928, "LDA": 1.907, "HSE06": 2.797}, "valence_and_conduction_edges_against_the_vacuum_above_eV": {"r²SCAN+rVV10": [-5.912, -3.584], "rev-vdW-DF2": [-5.831, -3.992], "rev-vdW-DF2 with spin–orbit coupling": [-5.809, -3.988], "optB86b-vdW": [-5.804, -3.876], "LDA": [-5.786, -3.879], "HSE06": [-6.217, -3.419]}, "their_places": {"r²SCAN+rVV10": ["0.14 of the way from Γ to K, with 53% and 47% on the layers from the bottom", "0.96 of the way from Γ to M, with 77% and 23% on the layers from the bottom"], "rev-vdW-DF2 with spin–orbit coupling": ["0.14 of the way from Γ to K, with 50% and 50% on the layers from the bottom", "Γ, with 70% and 30% on the layers from the bottom"], "HSE06": ["0.14 of the way from Γ to K, with 51% and 49% on the layers from the bottom", "M, with 79% and 21% on the layers from the bottom"]}}, "bridge": {"sites": "midway between the hollows", "energy_over_the_first_hollow_meV_per_cell": {"r²SCAN+rVV10": 14.27, "LDA": 14.58, "HSE06-D3(BJ)": 19.32}, "spacing_A": {"r²SCAN+rVV10": 3.289, "LDA": 3.135}, "potential's_step_mV": {"r²SCAN+rVV10": 215.3, "LDA": 211.1, "HSE06-D3(BJ)": 211.9}, "upward_force_left_on_the_upper_layer_eV_per_A_per_cell": {"HSE06-D3(BJ)": -0.062}}, "eclipsed": {"sites": "AbbA AbbA", "energy_over_the_first_hollow_meV_per_cell": {"r²SCAN+rVV10": 66.38, "optB86b-vdW": 68.83, "LDA": 55.41, "HSE06-D3(BJ)": 94.56}, "spacing_A": {"r²SCAN+rVV10": 3.83, "rev-vdW-DF2": 3.743, "optB86b-vdW": 3.732, "LDA": 3.723}, "potential's_step_mV": {"r²SCAN+rVV10": 214.8, "rev-vdW-DF2": 249.1, "optB86b-vdW": 250.1, "LDA": 210.2, "HSE06-D3(BJ)": 211.5}, "upward_force_left_on_the_upper_layer_eV_per_A_per_cell": {"HSE06-D3(BJ)": -0.06}}}, "sliding_between_the_hollows": {"change_in_the_step_from_the_first_to_the_second_mV": {"r²SCAN+rVV10": 14.8, "rev-vdW-DF2": 27.2, "optB86b-vdW": 25.6, "LDA": 41.0, "HSE06-D3(BJ)": 7.7}, "half_the_change_in_polarisation_pC_per_m": {"r²SCAN+rVV10": 0.065, "rev-vdW-DF2": 0.121, "optB86b-vdW": 0.113, "LDA": 0.181, "HSE06-D3(BJ)": 0.034}, "methods_agree_on_that_change's_sign": "yes", "methods_agree_on_the_lower_hollow": "too small to tell in some", "barrier_from_the_lower_hollow_meV_per_cell": {"r²SCAN+rVV10": 14.27, "LDA": 14.58}, "barrier_from_the_lower_hollow_meV_per_A2": {"r²SCAN+rVV10": 1.259, "LDA": 1.317}, "barrier_from_the_higher_hollow_meV_per_cell": {"r²SCAN+rVV10": 14.09, "LDA": 14.24}, "largest_shear_stress_out_of_the_lower_hollow_MPa": {"r²SCAN+rVV10": 303.0, "optB86b-vdW": 307.0, "LDA": 327.0}}, "r²SCAN+rVV10_along_the_long_diagonal": {"shift_from_the_eclipsed_stacking_A": [0.0, 1.045, 2.089, 2.611, 3.134, 3.656, 4.178, 5.223], "energy_meV_per_cell": [66.38, 41.97, 0.0, 8.07, 14.27, 8.19, 0.19, 42.0], "spacing_A": [3.83, 3.547, 3.177, 3.242, 3.289, 3.246, 3.178, 3.548], "potential's_step_mV": [214.8, 214.1, 207.9, 209.9, 215.3, 219.9, 222.7, 215.2]}, "r²SCAN+rVV10_structure_in_the_first_hollow": {"cell_A": [[3.1336, -1.8092, 0.0], [3.1336, 1.8092, 0.0], [0.0, 0.0, 27.0]], "fractional_positions": {"S": "0.0000 0.0000 0.2696; 0.0000 0.0000 0.4382; 0.3333 0.3333 0.5559", "Ga": "0.3333 0.3333 0.3088; 0.3333 0.3333 0.3991; 0.6667 0.6667 0.5950; 0.6667 0.6667 0.6851", "Se": "0.3333 0.3333 0.7304"}}, "run_times": ["r²SCAN+rVV10 relaxation in VASP, 8 runs (4 atoms): 162 to 828 s each on 8 vCPUs (AMD EPYC, Intel Xeon).", "r²SCAN+rVV10 relaxation in VASP, 7 runs (4 to 8 atoms): 309 to 1,511 s each on 16 vCPUs (AMD EPYC, Intel Xeon).", "r²SCAN+rVV10 relaxation in VASP, 6 runs (8 atoms): 540 to 1,151 s each on 32 vCPUs (AMD EPYC, Intel Xeon).", "r²SCAN+rVV10 single point and bands in VASP, 2 runs (8 atoms): 272 to 469 s each on 32 vCPUs (AMD EPYC).", "r²SCAN+rVV10 single points in VASP, 2 runs (8 atoms): 889 to 1,283 s each on 16 vCPUs (AMD EPYC, Intel Xeon).", "rev-vdW-DF2 relaxation in VASP, 13 runs (4 to 8 atoms): 61 to 584 s each on 8 vCPUs (AMD EPYC, Intel Xeon).", "rev-vdW-DF2 relaxation in VASP, 5 runs (8 atoms): 467 to 918 s each on 16 vCPUs (AMD EPYC, Intel Xeon).", "rev-vdW-DF2 single point and bands in VASP, 2 runs (8 atoms): 208 to 301 s each on 16 vCPUs (AMD EPYC).", "rev-vdW-DF2 single point and bands with spin–orbit coupling in VASP, 2 runs (8 atoms): 615 to 1,143 s each on 32 vCPUs (AMD EPYC).", "rev-vdW-DF2 single points in VASP, 2 runs (8 atoms): 622 to 858 s each on 8 vCPUs (AMD EPYC).", "optB86b-vdW relaxation in VASP, 13 runs (4 to 8 atoms): 55 to 573 s each on 8 vCPUs (AMD EPYC, Intel Xeon).", "optB86b-vdW relaxation in VASP, 5 runs (8 atoms): 450 to 670 s each on 16 vCPUs (AMD EPYC, Intel Xeon).", "optB86b-vdW single point and bands in VASP, 2 runs (8 atoms): 151 to 175 s each on 16 vCPUs (AMD EPYC).", "optB86b-vdW single points in VASP, 2 runs (8 atoms): 561 to 878 s each on 8 vCPUs (AMD EPYC).", "LDA relaxation in VASP, 13 runs (4 to 8 atoms): 36 to 424 s each on 8 vCPUs (AMD EPYC, Intel Xeon).", "LDA relaxation in VASP, 5 runs (8 atoms): 375 to 443 s each on 16 vCPUs (AMD EPYC).", "LDA single point and bands in VASP, 2 runs (8 atoms): 300 to 320 s each on 16 vCPUs (AMD EPYC).", "LDA single points in VASP, 2 runs (8 atoms): 558 to 619 s each on 8 vCPUs (AMD EPYC).", "HSE06-D3(BJ) single point in VASP, 4 runs (8 atoms): 1,386 to 4,127 s each on 32 vCPUs (AMD EPYC, Intel Xeon).", "r²SCAN+rVV10 single points with spin in VASP, 2 runs (8 atoms): 910 to 1,186 s each on 16 vCPUs (AMD EPYC).", "r²SCAN+rVV10 single points of the layers, together and alone, in VASP, 2 runs (8 atoms): 304 to 407 s each on 16 vCPUs (AMD EPYC)."]}